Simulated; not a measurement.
{"formula": "C10H7Br2NO3S", "space_group": "P-1", "property": "refractive index and optical absorption", "method": {"name": "r²SCAN+rVV10 by independent particles, moved to HSE06's gap, without excitons, local fields, phonons or spin–orbit coupling", "program": "dft", "known_error": "In our tests on three crystals of molecules or rare-gas atoms the refractive index was 6 to 9% too high, partly because their relaxed cells are denser than the measured ones."}, "notes": ["Local fields, which are strong in a molecule or a molecular ion, would lower the index most along its bonds, and can halve the birefringence, though they hardly changed a carbonate's.", "The onsets rest on HSE06's gap, which is too narrow in such crystals, and leave out excitons, which lower a real edge and so take back much of that error, or reverse it. In our two tests, that gap lay 0.3 and 0.4 eV above the measured edge of absorption.", "Coordinates of k are in the reciprocal axes of the conventional cell.", "The remaining notes are on the crystal's structure and ground state.", "In a crystal of molecules, the gap in r²SCAN+rVV10 was typically 35 to 45% narrower than by G₀W₀ in our tests."], "structure": {"cell": {"a": 4.724, "b": 7.22, "c": 18.086, "alpha": 88.13, "beta": 89.3, "gamma": 72.58}, "sites": [["C", "2i", 0.0149, 0.4218, 0.3161], ["C", "2i", 0.0972, 0.72, 0.707], ["C", "2i", 0.1511, 0.7951, 0.7777], ["C", "2i", 0.1612, 0.2517, 1.0035], ["C", "2i", 0.1964, 0.7373, 0.5811], ["C", "2i", 0.2165, 0.8103, 0.649], ["C", "2i", 0.2377, 0.0818, 0.8831], ["C", "2i", 0.3079, 0.2376, 0.9277], ["C", "2i", 0.3431, 0.9528, 0.6803], ["C", "2i", 0.396, 0.0504, 0.8103], ["H", "2i", -0.0005, 0.1138, 0.8732], ["H", "2i", 0.0807, 0.6984, 0.0006], ["H", "2i", 0.2206, 0.1106, 0.0327], ["H", "2i", 0.2255, 0.3527, 0.0385], ["H", "2i", 0.2355, 0.3775, 0.8974], ["H", "2i", 0.2998, 0.942, 0.9137], ["H", "2i", 0.4516, 0.7972, 0.0663], ["O", "2i", 0.0975, 0.7465, 0.8394], ["O", "2i", 0.4057, 0.8826, 0.2071], ["O", "2i", 0.4522, 0.0653, 0.6493], ["N", "2i", 0.3023, 0.9358, 0.759], ["S", "2i", 0.0274, 0.556, 0.5895], ["Br", "2i", 0.1852, 0.5853, 0.263], ["Br", "2i", 0.3324, 0.8003, 0.4899]], "relaxed_in": "r²SCAN+rVV10", "starting_structure": "a measured one from the Crystallography Open Database"}, "values": {"refractive_index_at_long_wavelengths": 1.84, "electronic_permittivity": 3.38, "refractive_index_at_589_nm": 1.9, "refractive_index_at_589_nm_by_polarisation": {"at 46° from a": 1.58, "at 31° from c": 2.02, "at 45° from b": 2.07}, "birefringence_at_long_wavelengths": 0.439, "birefringence_at_589_nm": 0.494, "abbe_number": 16, "onset_of_direct_absorption_at_1_per_μm_eV": 3.68, "onset_above_band_gap_eV": 0.12, "onset_of_direct_absorption_at_10_per_μm_eV": 3.7, "direct_absorption_at_589_nm_per_μm": 0, "efficiency_of_an_ideal_solar_cell_0.5_μm_thick_by_direct_absorption_percent": 0.6}, "ground_state": {"method": "r²SCAN+rVV10", "program": "dft", "energy_above_hull_meV_per_atom": 297, "magnetic_order": "none"}, "notes_on_the_results": {"notes": ["Every transition is moved up by 0.79 eV, which makes the least direct gap 3.68 eV, as in HSE06. The band gap in HSE06 is 3.56 eV, and without phonons nothing is absorbed between the two.", "The transition across r²SCAN+rVV10's least direct gap, at a point near k = (0.47, 0.15, −0.07), is weak: its Kane energy 2|p|²/m is 0.70 eV, as a mean over polarisations. The first transition at that point whose mean Kane energy is 1 eV or more lies 1.21 eV higher. But absorption is strong just above that gap, so the transition across the least direct gap doesn't describe the edge.", "Some polarisation reaches 1 per μm at 3.68 eV, and at 3.79 eV all of them do, a spread of 0.12 eV. The first polarisation lies at 49° from a and the last at 44° from b, 89° apart.", "Up to 11 eV, the mean ε₂, smoothed by 0.1 eV, has peaks of 2.7 at 4.1 eV, 3.7 at 5.3 eV, 1.6 at 7.1 eV and 4.0 at 10.3 eV.", "The remaining notes are on the crystal's structure and ground state.", "Its volume ends 7% smaller than in the measured structure from which it began. The calculation leaves out thermal and zero-point expansion."]}, "run_times": {"this_property": ["HSE06 single point with band energies (48 atoms, 18 k-points, bands at 9 k-points): 50 s on 32 vCPUs (Intel Xeon).", "r²SCAN+rVV10 single point with independent-particle optics (48 atoms, 36 k-points, 18-point k-mesh for the optics, 222 bands, k·p interpolation between the k-points): 25 s on 16 vCPUs (AMD EPYC).", "r²SCAN+rVV10 single point with independent-particle optics (48 atoms, 36 k-points, 1 k-point for the optics, 72 empty bands): 60 s on 16 vCPUs (Intel Xeon).", "Together these used 49 vCPU-minutes."]}}